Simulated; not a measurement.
{"formula": "Sn(OH)Cl", "space_group": "C2/m", "property": "relaxed structure and formation energy", "method": {"name": "r²SCAN+rVV10", "program": "dft", "known_error": "On molecular and organic crystals with hydrogen in our tests, none with a Hubbard U, it put 14 formation energies 0.1 eV per atom below their measured enthalpies, and made volumes 5% too small, on average. Its competing phases and elements may have used any of our builds. Put on one zero, their energies agreed within 0.13 meV per atom in nine of ten, but about one magnetic run in fifty ended in another state."}, "notes": ["A learned potential took the relaxation's first steps, and DFT finished it. No distortion of lower symmetry was looked for, except any that an order of spins or orbitals brings, so the crystal may be unstable against one.", "The values with spin–orbit coupling rest on a further run, with no atom moved. All the others leave it out.", "The hull is built from a list of measured and predicted phases of these elements, in the same method. Most of those were relaxed by a learned potential and then loosely by DFT, which in a few left the potential's cell as it was.", "The formation energy leaves out zero-point energy, which matters with so much hydrogen.", "Our list of phases has no other structure of this formula, so none was compared.", "The gap in r²SCAN+rVV10 is typically 20 to 30% too narrow, by our tests."], "structure": {"cell": {"a": 10.932, "b": 3.823, "c": 7.423, "beta": 118.23}, "sites": [["Sn", "4i", 0.1576, 0, 0.2552], ["O", "4i", 0.2029, 0, 0.5774], ["H", "4i", 0.1243, 0, 0.6045], ["Cl", "4i", 0.4556, 0, 0.2316]], "relaxed_in": "r²SCAN+rVV10", "before_relaxation": {"source": "a calculated one, made by putting other elements into a structure from the Materials Project or the Crystallography Open Database and relaxing it with the learned potential PET-OMat", "space_group": "C2/m", "cell": {"a": 10.729, "b": 4.059, "c": 7.201, "beta": 116.54}, "sites": [["Sn", "4i", 0.1717, 0, 0.2476], ["O", "4i", 0.2122, 0, 0.5938], ["H", "4i", 0.1297, 0, 0.6195], ["Cl", "4i", 0.42, 0, 0.1979]]}}, "values": {"formation_energy_eV_per_atom": -1.221, "energy_above_hull_meV_per_atom": 23, "cohesive_energy_eV_per_atom": 3.71, "band_gap_eV": 2.74, "gap_is_direct": false, "least_direct_gap_eV": 2.77, "density_g_per_cm3": 4.16, "volume_Å3_per_atom": 17.08, "magnetic_order": "none", "formation_energy_with_spin_orbit_eV_per_atom": -1.213, "band_gap_with_spin_orbit_eV": 2.72, "least_direct_gap_with_spin_orbit_eV": 2.75, "dimensions_of_bonding": 1, "is_polar": false, "nearest_neighbours_Å": {"O–H": 0.97, "Sn–O": 2.2, "H–Cl": 2.63}, "neighbours": {"Sn": "3 O (1 at 2.20 and 2 at 2.39 Å) and 2 Cl at 2.86 Å [1 more Cl at 3.34 Å]", "O": "1 H at 0.97 Å and 3 Sn (1 at 2.20 and 2 at 2.39 Å)", "H": "1 O at 0.97 Å, facing 2 Cl at 2.63 Å (O–H···Cl 128°)", "Cl": "2 H at 2.63 Å (bonded to other atoms) and 2 Sn at 2.86 Å (Sn–Cl–Sn 84°)"}, "shortest_distances_of_other_pairs_Å": {"Sn–Sn": 3.73}, "lowest_mixture_of_other_formulas": [{"formula": "Sn21O6(OH)14Cl16", "space_group": "R32", "share_of_atoms": 0.683, "formation_energy_eV_per_atom": -1.286, "structure_is_from": "the Materials Project"}, {"formula": "SnCl2·2H2O", "space_group": "P2_1/c", "share_of_atoms": 0.26, "formation_energy_eV_per_atom": -1.137, "structure_is_from": "the Materials Project"}, {"formula": "SnCl2", "space_group": "Pnma", "share_of_atoms": 0.058, "formation_energy_eV_per_atom": -1.218, "structure_is_from": "the Materials Project"}], "energy_above_that_mixture_meV_per_atom": 23}, "notes_on_the_results": {"notes": ["Through its 3 O and 2 Cl, Sn shares edges with 4 Sn.", "The strongest bonds, judged by their lengths, form chains, and the shortest contact between those is H–H at 2.41 Å. Between atoms other than H it is O–Cl at 3.31 Å.", "The formation energy is relative to grey Sn, O₂ molecules, H₂ molecules and Cl₂ molecules.", "No moments survive from a start with parallel spins.", "The band gap is indirect, from a point near k = (1, 0, −0.33) to a point near k = (0.87, 0, −0.6). At their nearest, the two edges' k-points lie 0.08 Å⁻¹ apart. The least direct gap lies at a point near k = (0.92, 0, −0.61). Here k is in the reciprocal axes of the conventional cell."]}, "run_times": {"relaxation_and_ground_state": ["r²SCAN+rVV10 single point, 2 runs (8 atoms): 3 s (50 k-points) and 5 s (72 k-points, spin-polarised) on 4 vCPUs (Intel Xeon 6975P-C).", "r²SCAN+rVV10 relaxation, 2 runs (8 atoms): 13 s (72 k-points, 13 steps) and 33 s (288 k-points, 5 steps) on 4 vCPUs.", "r²SCAN+rVV10 single point with band energies, 2 runs (8 atoms, 72 k-points): 5 s (bands at 21 k-points) and 9 s (bands at 150 k-points) on 4 vCPUs.", "r²SCAN+rVV10+SOC single point with band energies (8 atoms, 50 k-points, bands at 15 k-points): 14 s on 4 vCPUs (Intel Xeon Platinum 8488C).", "Together these used 5.5 vCPU-minutes."]}}